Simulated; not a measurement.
{"formula": "AgInGaSn", "space_group": "Pmm2", "property": "relaxed structure and formation energy", "method": {"name": "r²SCAN", "program": "dft", "known_error": "On alloys and other crystals with few anions or none in our tests, it missed measured formation enthalpies by 0.05 eV per atom and volumes by 1.5% on average. Its competing phases and elements may have used any of our builds. Put on one zero, their energies agreed within 0.13 meV per atom in nine of ten, but about one magnetic run in fifty ended in another state."}, "notes": ["The values with spin–orbit coupling rest on a further run, with no atom moved. All the others leave it out.", "The hull is built from a list of measured and predicted phases of these elements, in the same method. Most of those were relaxed by a learned potential and then loosely by DFT, which in a few left the potential's cell as it was.", "In our tests the cohesive energies of 22 transition metals missed by 0.4 eV per atom on average, and a compound carries its elements' errors in proportion.", "The states at the Fermi level are averaged over about 0.1 eV.", "Our list of phases has no other structure of this formula, so none was compared.", "r²SCAN puts grey tin, the reference for Sn, about 0.1 eV per atom too far below white tin, the metal (against the real difference in Mehl et al., arXiv:2010.07168). So a metal's formation energy can be about 0.1 eV too high for each Sn atom, as our fit to measured intermetallics also finds, with a wide scatter. That changes its energy above the hull only where elemental Sn is a competing phase."], "values": {"formation_energy_eV_per_atom": 0.064, "energy_above_hull_meV_per_atom": 95, "cohesive_energy_eV_per_atom": 2.78, "band_gap_eV": 0.0, "states_at_fermi_level_per_eV_per_atom": 0.34, "unenhanced_sommerfeld_coefficient_mJ_per_K2_per_mol_of_atoms": 0.81, "density_g_per_cm3": 7.76, "volume_Å3_per_atom": 21.99, "magnetic_order": "none", "formation_energy_with_spin_orbit_eV_per_atom": 0.064, "band_gap_with_spin_orbit_eV": 0.0, "states_at_fermi_level_with_spin_orbit_per_eV_per_atom": 0.34, "dimensions_of_bonding": 3, "is_polar": true, "nearest_neighbours_Å": {"Ag–Ga": 2.79, "Ga–Sn": 2.91, "Ag–In": 3.02}, "neighbours": {"Ag": "4 Ga at 2.79 Å, 4 In at 3.02 Å and 4 Ag (2 at 3.04 and 2 at 3.31 Å) [cuboctahedron]", "In": "4 Ag at 3.02 Å, 4 In (2 at 3.04 and 2 at 3.31 Å) and 2 Sn at 3.16 Å", "Ga": "4 Ag at 2.79 Å, 2 Sn at 2.91 Å and 4 Ga (2 at 3.04 and 2 at 3.31 Å)", "Sn": "2 Ga at 2.91 Å, 4 Sn (2 at 3.04 and 2 at 3.31 Å) and 2 In at 3.16 Å"}, "shortest_distances_of_other_pairs_Å": {"In–Ga": 3.67}, "lowest_mixture_of_other_formulas": [{"formula": "AgIn2", "space_group": "Fm-3m", "share_of_atoms": 0.3, "formation_energy_eV_per_atom": -0.066, "structure_is_by_analogy": true}, {"formula": "Ga", "share_of_atoms": 0.25}, {"formula": "Sn", "share_of_atoms": 0.25}, {"formula": "Ag3In", "space_group": "Pmmn", "share_of_atoms": 0.2, "formation_energy_eV_per_atom": -0.054, "structure_is_by_analogy": true}], "energy_above_that_mixture_meV_per_atom": 95}, "structure": {"cell": {"a": 3.035, "b": 3.306, "c": 8.766}, "sites": [["Ag", "1a", 0, 0, 0], ["In", "1d", 0.5, 0.5, 0.2306], ["Ga", "1d", 0.5, 0.5, 0.8115], ["Sn", "1c", 0.5, 0, 0.5378]], "relaxed_in": "r²SCAN", "before_relaxation": {"source": "a calculated one from the Alexandria database", "space_group": "P1", "cell": {"a": 3.053, "b": 3.655, "c": 8.272, "alpha": 88.89, "beta": 81.13, "gamma": 89.48}, "sites": [["Ag", "1a", 0, 0, 0], ["In", "1a", 0.598, 0.4976, 0.7657], ["Ga", "1a", 0.4084, 0.5023, 0.1957], ["Sn", "1a", 0.7743, 0.0003, 0.4445]]}}, "notes_on_the_results": {"notes": ["DFT reaches this structure both by itself and after a learned potential has taken the relaxation's first steps. No distortion of lower symmetry was looked for, except any that an order of spins or orbitals brings, so the crystal may be unstable against one.", "The crystal's relaxation began in space group P1 with 4 atoms in the primitive cell, and ended within 0.03 Å of the higher symmetry of space group Pmm2.", "The formation energy is relative to fcc Ag, tetragonal In, α-Ga and grey Sn.", "The AgIn₂ in the mixture lies 19 meV per atom below a measured form, which is in space group I4/mcm (COD 1509415).", "No lower state came from starting with parallel or opposed spins."]}, "run_times": {"relaxation_and_ground_state": ["The learned potential PET-MAD, first guess at the structure, which DFT may not use (4 atoms): 17 s on 4 vCPUs (AMD EPYC).", "r²SCAN single point, 8 runs (4 atoms): from 12 s (100 k-points, spin-polarised) to 24 s (336 k-points, spin-polarised, light settings) on 4 vCPUs (AMD EPYC), summing to 2.2 min.", "r²SCAN single point, 5 runs (8 atoms, spin-polarised, light settings): from 13 s to 16 s (both of those: 192 k-points) on 16 vCPUs (AMD EPYC), summing to 73 s.", "r²SCAN relaxation, 4 runs (4 atoms): from 18 s (432 k-points, 4 steps) to 89 s (2,288 k-points, 8 steps) on 16 vCPUs (AMD EPYC), summing to 2.6 min.", "r²SCAN relaxation, 2 runs (4 atoms): 20 s (160 k-points, 6 steps) and 33 s (180 k-points, 10 steps) on 4 vCPUs (AMD EPYC).", "r²SCAN single point with band energies (4 atoms, 504 k-points, bands at 1,134 k-points): 22 s on 16 vCPUs (AMD EPYC).", "r²SCAN single point with density of states (4 atoms, 1,620 k-points): 24 s on 16 vCPUs (AMD EPYC).", "r²SCAN+SOC single point with density of states (4 atoms, 1,620 k-points): 80 s on 16 vCPUs (AMD EPYC).", "Together these used 1.8 vCPU-hours."]}}